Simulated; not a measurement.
{"formula": "Tl2BiInCl6", "space_group": "R3", "property": "refractive index and optical absorption", "method": {"name": "r²SCAN+rVV10 by independent particles, moved to HSE06's gap, without excitons, local fields, phonons or spin–orbit coupling", "program": "dft", "known_error": "In our tests on 54 crystals with direct gaps over 1.2 eV, it missed the refractive index measured below the gap by 3% on average, while Abbe numbers were about a quarter too high, and absorption near the edge was often only half the measured."}, "notes": ["If p, d or f levels of Tl and Bi form a band edge, spin–orbit coupling mixes them, which can brighten a weak or forbidden transition, though not one that parity forbids.", "The onsets share the error of HSE06's gap. In our tests on ten halides of Tl or Pb, HSE06 without spin–orbit coupling missed the measured gap by 0.3 eV on average, either way.", "In our tests on five halides of Tl or Pb, HSE06's gap with the coupling was 0.4 to 1.0 eV narrower than the measured one.", "Coordinates of k are in the reciprocal axes of the conventional cell.", "The remaining notes are on the crystal's structure and ground state.", "Without spin–orbit coupling, the gap in r²SCAN+rVV10 of a compound of Pb, Bi or Po can be far wider than the real one, as it is in PbTe and Bi₂Te₃.", "With spin–orbit coupling a gap in r²SCAN+rVV10 is usually too narrow, so it needn't be nearer the real one than the gap without."], "caution": "Some of these results are doubtful; see the notes after them.", "structure": {"cell": {"a": 8.033, "c": 16.4}, "sites": [["Tl", "3a", 0, 0, 0], ["Tl", "3a", 0, 0, 0.4737], ["Bi", "3a", 0, 0, 0.7281], ["In", "3a", 0, 0, 0.2496], ["Cl", "9b", -0.0058, 0.3982, 0.4723], ["Cl", "9b", 0.0847, 0.6798, 0.2922]], "relaxed_in": "r²SCAN+rVV10", "starting_structure": "a calculated one from the Alexandria database"}, "values": {"refractive_index_at_long_wavelengths": 2.15, "electronic_permittivity": 4.64, "refractive_index_at_589_nm": 2.29, "refractive_index_at_589_nm_by_polarisation": {"across c": 2.28, "along c": 2.3}, "birefringence_at_long_wavelengths": 0.002, "birefringence_at_589_nm": 0.025, "abbe_number": 10, "onset_of_direct_absorption_at_1_per_μm_eV": 3.27, "onset_above_band_gap_eV": 0.5, "onset_of_direct_absorption_at_10_per_μm_eV": 3.3, "direct_absorption_at_589_nm_per_μm": 0, "efficiency_of_an_ideal_solar_cell_0.5_μm_thick_by_direct_absorption_percent": 2.0}, "ground_state": {"method": "r²SCAN+rVV10", "program": "dft", "energy_above_hull_meV_per_atom": 100, "magnetic_order": "none"}, "notes_on_the_results": {"notes": ["Every transition is moved up by 0.50 eV, which makes the least direct gap 3.27 eV, as in HSE06. The band gap in HSE06 is 2.77 eV, and without phonons nothing is absorbed between the two.", "The transition across r²SCAN+rVV10's least direct gap, at the zone-boundary point k = (0, 0, 1.5), is weak: its Kane energy 2|p|²/m is 0.18 eV, as a mean over polarisations (0.00 across c and 0.55 along c). The first transition at that point whose mean Kane energy is 1 eV or more lies 1.20 eV higher. But absorption is strong just above that gap, so the transition across the least direct gap doesn't describe the edge.", "Up to 10 eV, the mean ε₂, smoothed by 0.1 eV, has peaks of 5.0 at 3.6 eV and 8.4 at 6.4 eV.", "Sunlight (AM1.5G) offers 3.4 mA/cm² above the band gap of 2.77 eV, of which a film 500 nm thick on a mirror, with no reflection at its front, absorbs 0.9 by direct transitions. With only the radiative loss of a perfect absorber with that gap, a film's efficiency would be 2.0%. With so indirect a gap a real film also absorbs with a phonon's help, as silicon does, and could be far more efficient.", "Spin–orbit coupling, which is left out, narrows the least direct gap by 1.18 eV, and may move the onsets by as much. The absorption at 589 nm could then be much stronger. The Abbe number would be lower, with the edge so near to blue light. A solar cell's efficiency could be far from this one.", "The remaining notes are on the crystal's structure and ground state.", "The crystal's relaxation moved far from the starting structure."]}, "run_times": {"this_property": ["HSE06 single point with band energies (10 atoms, 50 k-points, bands at 1 k-point): 14 s on 16 vCPUs (AMD EPYC).", "r²SCAN+rVV10 single point with independent-particle optics (10 atoms, 4×4×4 k-mesh, 102 bands, k·p interpolation between the k-points): 69 s on 4 vCPUs (Intel Xeon).", "r²SCAN+rVV10 single point with independent-particle optics (10 atoms, 4×4×4 k-mesh, 1 k-point for the optics, 23 empty bands): 51 s on 4 vCPUs (Intel Xeon).", "Together these used 12 vCPU-minutes."]}}